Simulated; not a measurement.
{"formula": "Cu3(AsO4)2", "space_group": "P2_1/c", "property": "magnetic ordering temperature, exchange couplings and magnons", "method": {"name": "r²SCAN+U (U = 3 eV on Cu) fit to collinear orders' energies, with a classical Monte Carlo", "program": "The DFT code and UppASD 6.0.2", "known_error": "Our tests had too few crystals with such spins to give its error."}, "notes": ["These values belong to the calculated collinear order, which may well not be the real one, and another order would have others.", "The couplings are from the energies of collinear orders, with the relaxed crystal held. 38 runs were made, in cells of up to 52 atoms. The k-meshes have 16 to 30 points.", "Without a U, this fit gave KCuF₃ five times its measured temperature, so with spins on Cu its temperatures may be far too high.", "The Curie–Weiss temperature is much rougher than an ordering temperature, and can have the wrong sign where couplings compete.", "A coupling's neighbours are the number of such pairs that an atom of its first site has, on average.", "With the same couplings, quantum spins S would have mean-field and Curie–Weiss temperatures (S + 1)/S times as large as these classical ones.", "With a U the couplings and magnons may still be too strong. Classical spins order too low, which can hide that in the temperature.", "An element's sites are numbered as they come in the structure.", "The remaining notes are on the crystal's structure and ground state.", "In our tests on ten oxides and oxychlorides of divalent Cu, the gap in r²SCAN with a U missed measured ones by 0.4 eV on average, and was from 1.0 too narrow to 0.4 too wide.", "r²SCAN+U can choose the wrong magnetic order, or give one to a crystal that really has none."], "structure": {"cell": {"a": 5.402, "b": 11.613, "c": 5.093, "beta": 111.65}, "sites": [["Cu", "2a", 0, 0, 0], ["Cu", "4e", 0.3594, 0.1628, 0.746], ["As", "4e", 0.2366, 0.6154, 0.1083], ["O", "4e", 0.0394, 0.1853, 0.4083], ["O", "4e", 0.2315, 0.0096, 0.7887], ["O", "4e", 0.2806, 0.5829, 0.8042], ["O", "4e", 0.4897, 0.1872, 0.1735]], "relaxed_in": "r²SCAN+U (U = 3 eV on Cu)", "starting_structure": "a measured one from the Crystallography Open Database"}, "values": {"neel_temperature_K": 19, "mean_field_temperature_K": 38, "curie_weiss_temperature_K": -43, "model_keeps_the_order": null, "magnon_bandwidth_meV": null, "mean_spins_with_what_they_induce_μB": {"Cu1": 1.0, "Cu2": 1.0}, "chief_couplings": [{"pair": "Cu2–Cu2", "distance_Å": 3.25, "neighbours": 2, "spins": "opposed", "J_meV": -1.63}, {"pair": "Cu2–Cu2", "distance_Å": 4.52, "neighbours": 1, "spins": "parallel", "J_meV": 0.13}, {"pair": "Cu2–Cu2", "distance_Å": 5.09, "neighbours": 2, "spins": "parallel", "J_meV": 0.04}, {"pair": "Cu2–Cu2", "distance_Å": 5.34, "neighbours": 1, "spins": "parallel", "J_meV": -1.68}, {"pair": "Cu2–Cu2", "distance_Å": 5.44, "neighbours": 2, "spins": "opposed", "J_meV": -0.07}, {"pair": "Cu2–Cu2", "distance_Å": 5.9, "neighbours": 2, "spins": "parallel", "J_meV": 0.23}, {"pair": "Cu2–Cu2", "distance_Å": 6.0, "neighbours": 2, "spins": "opposed", "J_meV": -1.19}, {"pair": "Cu2–Cu2", "distance_Å": 6.59, "neighbours": 1, "spins": "parallel", "J_meV": -0.03}, {"pair": "Cu1–Cu2", "distance_Å": 3.3, "neighbours": 2, "spins": "opposed", "J_meV": -4.01}, {"pair": "Cu1–Cu2", "distance_Å": 3.73, "neighbours": 2, "spins": "opposed", "J_meV": 0.04}, {"pair": "Cu1–Cu2", "distance_Å": 5.66, "neighbours": 2, "spins": "parallel", "J_meV": 0.03}, {"pair": "Cu1–Cu2", "distance_Å": 5.68, "neighbours": 2, "spins": "parallel", "J_meV": 0.17}, {"pair": "Cu1–Cu2", "distance_Å": 6.3, "neighbours": 2, "spins": "opposed", "J_meV": -0.95}, {"pair": "Cu1–Cu1", "distance_Å": 5.4, "neighbours": 2, "spins": "parallel", "J_meV": -0.24}]}, "ground_state": {"method": "r²SCAN+U", "program": "dft", "energy_above_hull_meV_per_atom": 0, "magnetic_order": "antiferromagnetic"}, "notes_on_the_results": {"notes": ["They are fitted to E = −Σ J e·e over pairs of unit vectors, so a positive J favours parallel spins. There are 23 couplings, out to 7.0 Å, which take in those of longer bonds. Of the couplings, 9 are too small to tell from none, and taken as none. The fit has no separate term for one bond within that reach. The fit misses the energies by 0.02 meV per spin, where those energies span 10 meV per spin.", "All of one atom's couplings add up to: Cu1 +9.76, Cu2 +9.88 meV. In such a sum each counts as positive where it favours this order. In the model, parallel spins lie 10 meV per spin above this order, with the structure held.", "Cooled in UppASD, the model ends in a spiral or canted state, 0.02 meV per spin below this order. That gain is 0.4% of the cooled state's energy. In that state the Cu1–Cu2 pairs at 3.30 Å that are opposed in this order have a mean cosine of −0.95, and the Cu2–Cu2 pairs at 5.34 Å that are parallel in this order have a mean cosine of +0.35. The gain is under twice what the fit misses its own energies by, so it doesn't show which state is really lower.", "In a classical Monte Carlo (UppASD) the cooled state orders at 19 K, against 38 K in mean field. That state isn't the collinear order that was calculated, but is nearly level with it and has no net moment either, so its temperatures are taken for the crystal's."]}, "run_times": {"this_property": ["r²SCAN+U single point, 34 runs (spin-polarised): from 12 s (26 atoms, 30 k-points) to 59 s (52 atoms, 16 k-points) on 16 vCPUs, summing to 18 min.", "r²SCAN+U single point, 4 runs (26 atoms, 30 k-points, spin-polarised): 30 to 64 s each on 4 vCPUs (AMD EPYC), summing to 3.1 min.", "UppASD, classical Heisenberg Monte Carlo temperature scan with the model's ground state (6 spins and 48 couplings per cell, supercells of some thousands of spins): 2.8 min on 16 vCPUs (AMD EPYC).", "Together these used 5.8 vCPU-hours."]}}